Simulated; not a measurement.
{"formula": "CrRh2Pd", "space_group": "P4/mmm", "property": "relaxed structure and formation energy", "method": {"name": "r²SCAN", "program": "dft", "known_error": "On magnetic metals in our tests, it missed measured formation enthalpies by 0.08 eV per atom and volumes by 2% on average. Its competing phases and elements may have used any of our builds. Put on one zero, their energies agreed within 0.13 meV per atom in nine of ten, but about one magnetic run in fifty ended in another state."}, "notes": ["A learned potential took the relaxation's first steps, and DFT finished it. No distortion of lower symmetry was looked for, except any that an order of spins or orbitals brings, so the crystal may be unstable against one.", "The hull is built from a list of measured and predicted phases of these elements, in the same method. Most of those were relaxed by a learned potential and then loosely by DFT, which in a few left the potential's cell as it was.", "In our tests the cohesive energies of 22 transition metals missed by 0.4 eV per atom on average, and a compound carries its elements' errors in proportion.", "The states at the Fermi level are averaged over about 0.1 eV.", "Our list of phases has no other structure of this formula, so none was compared.", "r²SCAN puts the magnetic metals Cr, Fe and Co too low in energy beside many of their compounds, so one that has been made can seem unstable, most of all where that element is among its competing phases. In our tests, the formation energies of CoSb, Co₂P, Zr₂Co, HfCo₂, FeGe, FeSi and Cr₃Si lay about 0.1 to 0.2 eV per atom above measured ones, but those of Pt's alloys with Cr or Fe (CrPt₃, FePt, FePt₃ and Fe₃Pt) lay about as far below.", "r²SCAN can give a metal moments that are too large, or that the real one lacks, and can choose the wrong order."], "structure": {"cell": {"a": 2.695, "c": 7.618}, "sites": [["Cr", "1a", 0, 0, 0], ["Rh", "2h", 0.5, 0.5, 0.2344], ["Pd", "1b", 0, 0, 0.5]], "relaxed_in": "r²SCAN", "before_relaxation": {"source": "a calculated one from the Alexandria database", "space_group": "P4/mmm", "cell": {"a": 2.704, "c": 7.582}, "sites": [["Cr", "1a", 0, 0, 0], ["Rh", "2h", 0.5, 0.5, 0.2256], ["Pd", "1b", 0, 0, 0.5]]}}, "values": {"formation_energy_eV_per_atom": -0.092, "energy_above_hull_meV_per_atom": 64, "cohesive_energy_eV_per_atom": 4.71, "band_gap_eV": 0.0, "states_at_fermi_level_per_eV_per_atom": 0.92, "unenhanced_sommerfeld_coefficient_mJ_per_K2_per_mol_of_atoms": 2.17, "density_g_per_cm3": 10.93, "volume_Å3_per_atom": 13.84, "magnetic_order": "antiferromagnetic", "kind_of_order_is_decided_in_this_method": true, "net_moment_μB_per_formula_unit": 0.0, "dimensions_of_bonding": 3, "is_polar": false, "nearest_neighbours_Å": {"Cr–Rh": 2.61, "Pd–Pd": 2.7}, "neighbours": {"Cr": "8 Rh at 2.61 Å and 4 Cr at 2.70 Å [cuboctahedron]", "Rh": "4 Cr at 2.61 Å, 4 Rh at 2.70 Å and 4 Pd at 2.78 Å [cuboctahedron]", "Pd": "4 Pd at 2.70 Å and 8 Rh at 2.78 Å [cuboctahedron]"}, "shortest_distances_of_other_pairs_Å": {"Cr–Pd": 3.81}, "lowest_mixture_of_other_formulas": [{"formula": "CrRh3", "space_group": "Pm-3m", "share_of_atoms": 0.667, "formation_energy_eV_per_atom": -0.155, "structure_is_from": "the Materials Project"}, {"formula": "CrPd3", "space_group": "Pm-3m", "share_of_atoms": 0.333, "formation_energy_eV_per_atom": -0.161, "structure_is_from": "the Materials Project"}], "energy_above_that_mixture_meV_per_atom": 64}, "notes_on_the_results": {"notes": ["The formation energy is relative to antiferromagnetic bcc Cr, fcc Rh and fcc Pd (ferromagnetic in r²SCAN, unlike the real metal; the moments lower that metal by about 10 meV per Pd atom)."]}, "run_times": {"relaxation_and_ground_state": ["The learned potential PET-OMat, first guess at the structure, which DFT may not use (4 atoms): 13 s on 4 vCPUs (AMD EPYC).", "r²SCAN single point, 13 runs: from 7 s (4 atoms, 144 k-points, spin-polarised) to 33 s (16 atoms, 200 k-points, spin-polarised, light settings) on 4 vCPUs (AMD EPYC), summing to 3.1 min.", "r²SCAN single point, 6 runs (spin-polarised): from 16 s (16 atoms, 250 k-points, light settings) to 45 s (16 atoms, 1,152 k-points) on 16 vCPUs (AMD EPYC), summing to 2.4 min.", "r²SCAN relaxation (4 atoms, 726 k-points, spin-polarised, 6 steps): 17 s on 4 vCPUs (AMD EPYC).", "r²SCAN relaxation, 6 runs (spin-polarised): from 11 s (8 atoms, 400 k-points, 5 steps) to 36 s (8 atoms, 2,304 k-points, 4 steps) on 16 vCPUs (AMD EPYC), summing to 2.3 min.", "r²SCAN single point (4 atoms, 768 k-points, spin-polarised, light settings): 15 s on 4 vCPUs (AMD EPYC).", "r²SCAN single point with band energies (8 atoms, 2,304 k-points, bands at 175 k-points, spin-polarised): 25 s on 16 vCPUs (AMD EPYC).", "Together these used 97 vCPU-minutes."]}}